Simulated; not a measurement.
{"formula": "Ag2Al2TeSe3", "space_group": "C2", "property": "point defect", "of": {"defect": "Al vacancy"}, "method": {"name": "r²SCAN+rVV10 supercell at one k-point, searched from several starting structures in PBEsol, corrected for its size, and set against HSE06's band edges", "program": "VASP 6.6.1, with our DFT code for the band edges and the permittivity, and pydefect 0.10.1 for the correction"}, "notes": ["Charges from +3 to −3 were calculated, in a supercell of 48 atoms whose images lie 11.1 Å apart. There, at one mean-value k-point, away from Γ, VASP relaxed 51 defect structures with PBEsol, and then, with r²SCAN+rVV10, the best at each charge that the defect held. A relaxation stops, often at its first step in the second functional, once it is predicted to gain under 4 meV more in the first or 8 meV in the second, and that gain is counted. One that runs out of steps may have up to 50 meV left. The size correction (after Kumagai and Oba) uses a static permittivity of 8.4 to 8.9 by axis.", "Each charge's spin was chosen at a k-point that splits degenerate levels, and in PBEsol unless another came close there, so a higher one may be the true one.", "The remaining notes are on the crystal's structure and ground state.", "r²SCAN+rVV10 puts Cu's and Ag's filled d levels too high, so such a compound's gap is typically 0.6 to 1.1 eV too narrow, and can close."], "caution": "Some of these results are doubtful; see the notes after them.", "values": {"stable_charges": null, "transition_levels": null, "formation_energy_with_fermi_level_at_valence_band_top_eV": null, "formation_energy_with_fermi_level_in_mid_gap_eV": null}, "structure": {"cell": {"a": 12.573, "b": 6.013, "c": 6.137, "beta": 117.71}, "sites": [["Ag", "4c", 0.133, 0, 0.873], ["Al", "4c", 0.129, 0.5251, 0.3892], ["Te", "2a", 0, 0.2886, 0], ["Se", "2b", 0, 0.7369, 0.5], ["Se", "4c", 0.2495, 0.2697, 0.7107]], "relaxed_in": "r²SCAN+rVV10", "starting_structure": "a calculated one from the Open Quantum Materials Database"}, "ground_state": {"method": "r²SCAN+rVV10", "program": "our DFT code", "energy_above_hull_meV_per_atom": 29, "magnetic_order": "none"}, "notes_on_the_results": {"notes": ["The band edges are HSE06's, by our DFT code, 2.2 eV apart. Aligned by the mean electrostatic potential, HSE06's valence-band top lies 0.38 eV below r²SCAN+rVV10's, and its conduction-band bottom 0.15 eV above r²SCAN+rVV10's, whose gap is 1.66 eV with the supercell's settings. These values leave out spin–orbit coupling, which narrows the ground state's gap by 0.06 eV. Unless it is said below, a deep level stays put while those edges move, so its depth changes by that edge's shift.", "The defect's levels aren't settled, since at a charge of +3 the whole cell rearranged. Started from the same rearrangement, the perfect supercell gains nothing that matters in PBEsol, so the rearrangement is the defect's own, and reaches too far for this cell.", "The study goes on without counting those runs of the defect, so none of the numbers below is settled. As the Fermi level rises through the gap, the defect's charge goes from +1 to −1, then −2, then −3. (+1/−1) lies 0.40 eV above the valence-band top and 1.80 eV below the conduction-band bottom. It takes more than one electron at once, but there the charge 0 lies 0.05 eV higher, so near that a negative U isn't shown. (−1/−2) lies 1.15 eV above the valence-band top and 1.04 eV below the conduction-band bottom. (−2/−3) lies 1.65 eV above the valence-band top and 0.55 eV below the conduction-band bottom.", "At a charge of −3, its 3 nearest Se (at first 2.40 Å away) move about 0.1 Å inwards, and its nearest Te (at first 2.60 Å away) moves about 0.3 Å inwards. At a charge of −2, with one unpaired electron and 48% of the atoms' spin on one Te and one Se, its 3 nearest Se (at first 2.40 Å away) move about 0.15 Å inwards, and its nearest Te (at first 2.60 Å away) moves about 0.3 Å inwards. At a charge of −1, with two unpaired electrons and 48% of the atoms' spin on one Te and three Se, its 3 nearest Se (at first 2.40 Å away) move about 0.15 Å inwards, and its nearest Te (at first 2.60 Å away) moves about 0.3 Å inwards. At a charge of +1, its 3 nearest Se (at first 2.40 Å away) move about 0.35 Å inwards, and its nearest Te (at first 2.60 Å away) moves about 0.6 Å inwards, and 4 atoms have between them formed 1 Se–Se bond of 2.45 Å and 1 Se–Te bond of 2.87 Å.", "Formation energy, not settled: 2.03 eV with the Fermi level in mid-gap (2.34 eV at the valence-band top and −0.65 eV at the conduction-band bottom), under the conditions of growth that favour the defect most, with a chemical potential, counted from the element at 0 K, of −1.78 eV for Al, in equilibrium with elemental Te, solid Ag₂Te from our own calculations, solid Al₂Se₃ (structure by analogy) and solid AgAlSe₂ from the Materials Project. Under the conditions that favour it least, it costs 0.68 eV more. Where the energy is below zero, the defect would form until it had moved the Fermi level. These energies put the crystal 29 meV per atom above its competing phases of other formulas, which is within the functional's error, so it is taken as level with them, which narrows the chemical potentials' range or fixes them.", "At a charge of −2 the defect can capture a hole from the valence-band top, which frees 1.15 eV. Its luminescence isn't settled, since its levels aren't, so these numbers are only for information. The atoms then move, by 2.1 amu^½ Å in mass-weighted distance, and give 0.11 eV to phonons, so the emission peaks at 1.04 eV. Of that relaxation, 0.06 eV is the correction for the cell's size, mostly for the ions' polarisation beyond it. The motion and its forces are only those within the cell. They relax too little within the cell for the phonons' energy to be told from noise, but by a classical estimate the band is 0.18 eV wide at half its height at 300 K. As it came, that energy is 28 meV, for a Huang–Rhys factor of 3.9, which is only for information. The two states' parabolas cross 2.5 eV up, which is the classical barrier to capture without light. Any error in HSE06's gap passes into these energies.", "At a charge of +3, +2 and +1 at least one starting structure didn't settle, or rearranged the whole cell, and is left out. At a charge of −1 or above, the vacancy's holes can bond the anions around it in many ways. So further starting structures brought those anions together, or moved one towards the empty site. The most promising new structures, if any, were also relaxed in r²SCAN+rVV10, and count where it finds them clearly lower. A still lower one isn't ruled out.", "These further numbers aren't settled. Another state at a charge of +3 isn't counted, since the whole cell rearranged. If it is counted, then by r²SCAN+rVV10's own states, at +3, +2, +1, 0, −1, −2 and −3, (+3/+1) lies 0.18 eV above the valence-band top."], "on_the_method": {"known_error": "This sort of defect wasn't checked systematically, but donors' levels deeper than 0.1 eV were 0.4 eV from measured ones on average, and anion vacancies' 0.6 eV; formation energies were 0.5 eV off for Schottky and Frenkel pairs, nearly all in halides, and a like calculation of neutral oxygen vacancies was 0.8 eV off."}}, "run_times": {"this_property": ["Our DFT code, r²SCAN single point, 2 runs (8 atoms): 8 s (50 k-points) and 30 s (200 k-points) on 4 vCPUs.", "Our DFT code, r²SCAN single point with band energies, 2 runs (8 atoms, 50 k-points): 9 s (bands at 5 k-points) and 18 s (bands at 106 k-points) on 4 vCPUs (AMD EPYC).", "Our DFT code, HSE06 single point with band energies (8 atoms, 50 k-points, bands at 3 k-points): 92 s on 16 vCPUs (AMD EPYC).", "Our DFT code, r²SCAN single point with band energies (8 atoms, 5×5×5 k-mesh, bands at 4 k-points): 18 s on 4 vCPUs (AMD EPYC).", "Our DFT code, r²SCAN DFPT Γ-point phonons, permittivity and Born charges with their ground state (8 atoms, 75 k-points, 7×7×7 k-mesh for the density and further k-points of its own for the field's response): 78 s on 16 vCPUs (AMD EPYC).", "pydefect, finite-size charge corrections, 65 runs: 1 to 4 s each on 4 vCPUs, summing to 2.7 min.", "Its runs, timed or not, include those on the perfect crystal, and any on an element, but not those behind its hull of competing phases."]}}